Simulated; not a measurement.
{"formula": "Ca6N2Se3", "space_group": "R-3c", "property": "electronic permittivity and Born charges", "method": {"name": "HSE06 perturbation theory, with the ions held, on the structure from r²SCAN", "program": "dft", "known_error": "In our tests of HSE06 on 19 crystals without moments, the electronic permittivity was typically 2% from the measured one, and at worst 35% too low."}, "notes": ["The indices and the reflectance, at normal incidence, hold well below the gap and above the vibrations, and the polarisability is by Clausius and Mossotti's relation. A single permittivity is a mean over directions, and the single index and the reflectance follow from the mean electronic permittivity. The principal indices are listed lowest first, and the birefringence is their spread.", "Tensors have x along a and y in the plane of a and b, and a Born tensor is that of the atom at its site's listed position, with a row for each direction of the field. An element's sites are numbered in the structure's order.", "The structure's stability wasn't tested in HSE06.", "The remaining notes are on the crystal's structure and ground state.", "The gap in r²SCAN is typically 20 to 30% too narrow, by our tests."], "structure": {"cell": {"a": 11.372, "c": 12.855}, "sites": [["Ca", "36f", 0.0219, 0.1667, 0.3822], ["N", "6a", 0, 0, 0.25], ["N", "6b", 0, 0, 0], ["Se", "18e", 0.3741, 0, 0.25]], "relaxed_in": "r²SCAN", "starting_structure": "a guess, made by putting other elements into another crystal's structure, and relaxing or resizing it with learned potentials"}, "values": {"electronic_permittivity": 5.19, "refractive_index": 2.28, "principal_refractive_indices": [2.26, 2.287, 2.287], "birefringence": 0.028, "reflectance_below_the_gap": 0.152, "electronic_polarisability_Å3_per_formula_unit": 33.4, "electronic_permittivity_tensor": [[5.23, 0, 0], [0, 5.23, 0], [0, 0, 5.11]], "born_charges_e": [{"site": "Ca", "mean": 2.28, "tensor": [[2.22, -0.11, 0.05], [-0.11, 2.3, -0.03], [0.04, -0.03, 2.32]]}, {"site": "N1", "mean": -3.14, "tensor": [[-2.78, 0, 0], [0, -2.78, 0], [0, 0, -3.87]]}, {"site": "N2", "mean": -3.52, "tensor": [[-3.39, -0.07, 0], [0.07, -3.39, 0], [0, 0, -3.78]]}, {"site": "Se", "mean": -2.34, "tensor": [[-2.45, 0, 0], [0, -2.47, -0.11], [0, -0.14, -2.09]]}]}, "ground_state": {"method": "r²SCAN", "program": "dft", "energy_above_hull_meV_per_atom": 0, "magnetic_order": "none"}, "run_times": {"this_property": ["HSE06 single point (22 atoms, 3×3×3 k-mesh): 33 s on 16 vCPUs (AMD EPYC).", "HSE06 DFPT permittivity and Born charges with their ground state (22 atoms, 3×3×3 k-mesh, further k-points of its own for the field's response): 1.7 min on 32 vCPUs (AMD EPYC).", "Together these used 64 vCPU-minutes."]}}